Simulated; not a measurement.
{"formula": "SrPbCr2O8", "space_group": "P-3m1", "property": "spin–orbit splittings at the band edges", "method": {"name": "r²SCAN with spin–orbit coupling", "program": "dft", "known_error": "In our tests on 11 semiconductors with no atom heavier than tellurium, r²SCAN's split-off energies were typically 5% under the measured ones (in Carrier and Wei, arXiv:cond-mat/0403409), while its gaps are usually too narrow, and its spin splittings have had only one test against measurement (Sakano et al., arXiv:1205.3005)."}, "notes": ["The bands, and so the gap, were made self-consistent with spin–orbit coupling, with no atom moved.", "The crystal has an inversion, which with time reversal keeps every level twofold, so no band's spins are split.", "The remaining notes are on the crystal's structure and ground state.", "In a chromate or an alkali metal's vanadate, the gap in r²SCAN can be too wide, as four were by 15 to 23% in our tests."], "values": {"r²SCAN_gap_without_the_coupling_eV": 2.55, "r²SCAN_gap_with_the_coupling_eV": 2.5, "valence_top_at": "K", "conduction_bottom_at": "L", "valence_spin_splitting_meV": 0, "valence_spin_splitting_coefficient_α_eV_Å": 0, "conduction_spin_splitting_meV": 0, "conduction_spin_splitting_coefficient_α_eV_Å": 0}, "structure": {"cell": {"a": 5.642, "c": 7.588}, "sites": [["Sr", "1a", 0, 0, 0], ["Pb", "1b", 0, 0, 0.5], ["Cr", "2d", "1/3", "2/3", 0.1903], ["O", "2d", "1/3", "2/3", 0.9784], ["O", "6i", 0.1731, 0.8269, 0.2598]], "relaxed_in": "r²SCAN", "starting_structure": "a calculated one from the Alexandria database"}, "ground_state": {"method": "r²SCAN", "program": "dft", "energy_above_hull_meV_per_atom": 74, "magnetic_order": "none"}, "notes_on_the_results": {"notes": ["Without the coupling, neither edge is a threefold level that lies clear of the other bands, so no split-off energy is given."]}, "run_times": {"this_property": ["r²SCAN+SOC single point with band energies (12 atoms, 48 k-points, with a search for the band edges over many further k-points): 9 s on 16 vCPUs (Intel Xeon)."]}}